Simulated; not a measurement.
{"formula": "Sr2MnPd3Ge4", "space_group": "P-4m2", "property": "orbital make-up of the electronic states", "method": {"name": "r²SCAN, with Löwdin's projections of the states", "program": "our DFT code", "known_error": "In our tests on 61 crystals, our DFT code and VASP agreed within 0.05 eV on a centre and 1 point on a share nine times in ten, but another choice of orbitals often changes a share by 10 to 60% of itself, and typically moves a centre by 0.1 eV, or by 0.3 for an early metal's d and 0.7 for a metal's p."}, "notes": ["Our DFT code projects the states on free atoms' orbitals, made orthogonal by Löwdin's method, and our own script averages over energy, so counts and shares are approximate.", "A shell's centre is the mean energy of the middle 80% of its filled states, over all its element's atoms, and its marks are the means around their 10% and 90% points. Its count includes its share of the bonds, so a formally empty shell has one too.", "Energies are from the Fermi level, and states are counted down to −12 eV, or −17 for Ge 4s and Ge 4p. A shell may have gaps between its marks, so its centre is a mean and needn't be a level. Weight in a distant band can pull a mark far out, and the centre too.", "Densities of states are of both spins, and are converged to about 5%, except beside narrow peaks and in dips. Those at the Fermi level are averaged over about 0.1 eV, so beside a steep edge they take in its tail.", "The rest of the states lies in shells that aren't named, such as most elements' outer s, or in no orbital, as between the atoms. Most metals' empty p shells aren't projected on, so their neighbours' counts and shares take in part of that weight.", "The empty d shell of Sr is projected on for the shares, and not for the counts.", "The d shell of Sr is wide enough to take in part of the neighbours' states, so its weight at the Fermi level can be too high.", "The remaining notes are on the crystal's structure and ground state.", "r²SCAN can give a metal moments that are too large, or that the real one lacks, and can choose the wrong order."], "caution": "The crystal's structure or ground state is in some doubt; see the notes after the results.", "values": {"filled_shells": {"Mn 3d": {"electrons_per_atom": 5.5, "centre_eV": -3.08, "lower_mark_eV": -4.3, "upper_mark_eV": -1.1}, "Pd 4d": {"electrons_per_atom": 9.3, "centre_eV": -3.49, "lower_mark_eV": -4.9, "upper_mark_eV": -1.9}, "Ge 4s": {"electrons_per_atom": 1.6, "centre_eV": -8.56, "lower_mark_eV": -10.2, "upper_mark_eV": -2.7}, "Ge 4p": {"electrons_per_atom": 3.1, "centre_eV": -2.81, "lower_mark_eV": -5.3, "upper_mark_eV": -0.5}}, "states_at_the_fermi_level_per_eV_per_atom": 0.41, "mean_states_per_eV_per_atom_in_ranges_from_the_fermi_level": {"−1.5 to 0 eV": 0.54, "−0.3 to 0 eV": 0.46, "0 to 0.3 eV": 0.43, "0 to 1.5 eV": 0.41}, "shares_at_the_fermi_level_percent": {"Ge 4p": 44, "Pd 4d": 18, "Sr 4d": 16, "Mn 3d": 10, "Ge 4s": 4, "the rest": 7}, "states_at_the_fermi_level_per_eV_per_atom_of_its_element": {"Sr 4d": 0.34, "Mn 3d": 0.39, "Pd 4d": 0.25, "Ge 4s": 0.043, "Ge 4p": 0.46}}, "structure": {"cell": {"a": 4.367, "c": 10.457}, "sites": [["Sr", "2g", 0, 0.5, 0.2533], ["Mn", "1a", 0, 0, 0], ["Pd", "1b", 0.5, 0.5, 0], ["Pd", "2g", 0, 0.5, 0.6247], ["Ge", "1c", 0.5, 0.5, 0.5], ["Ge", "1d", 0, 0, 0.5], ["Ge", "2g", 0, 0.5, 0.8719]], "relaxed_in": "r²SCAN", "starting_structure": "a calculated one from the Alexandria database"}, "ground_state": {"method": "r²SCAN", "program": "our DFT code", "energy_above_hull_meV_per_atom": 37, "magnetic_order": "ferromagnetic", "kind_of_order_is_decided_in_this_method": false}, "notes_on_the_results": {"notes": ["Within 1.5 eV of the Fermi level the density of states, per eV and atom and averaged over about 0.1 eV, is highest (0.61) at −0.55 eV. Within 1.5 eV of the Fermi level it is lowest (0.29) at +0.85 eV.", "The remaining notes are on the crystal's structure and ground state.", "The magnetic order is undecided, since the lowest states are too close to rank with confidence."]}, "run_times": {"this_property": ["Our DFT code, r²SCAN single point with density of states, 2 runs (10 atoms, 256 k-points, 1,575-point k-mesh for the density of states, spin-polarised): 75 to 78 s each on 16 vCPUs (AMD EPYC).", "Of these, the runs added for the analysis of the shells (methods run: r²SCAN) used 21 vCPU-minutes.", "Of these, the runs added for the analysis of the Fermi level (methods run: r²SCAN) used 20 vCPU-minutes.", "A calculation may also rest on runs that weren't added for it."]}}